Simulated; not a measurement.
{"formula": "TlBaPaS4", "space_group": "I4mm", "property": "electric field gradients and quadrupole couplings", "method": {"name": "r²SCAN+rVV10", "program": "dft", "known_error": "In our tests on 74 crystals, 83 quadrupole couplings of various elements lay typically 10% from the measured ones, and within 25% four times in five, though small ones can be far off."}, "notes": ["The gradients are for atoms at rest. Vzz is the tensor's principal value of largest size. A coupling is the size of eQVzz/h, for the isotope's tabulated quadrupole moment Q (Stone, IAEA, INDC(NDS)-0833, 2021). A site's number counts its element's sites in the structure's order. The gradients are calculated with harder PAW data than usual, which can change the gradients at elements other than Pa by about a tenth.", "Spin–orbit coupling is left out, which can move the gradients at and beside Tl and Pa. In our tests it moved some heavy elements' by next to nothing, and Bi's in Bi₂Se₃ by over half.", "The remaining notes are on the crystal's structure and ground state.", "Few compounds of Pa have been made, so a missing competing phase is likelier than usual.", "The gap in r²SCAN+rVV10 is typically 20 to 30% too narrow, by our tests.", "With spin–orbit coupling a gap in r²SCAN+rVV10 is usually too narrow, so it needn't be nearer the real one than the gap without."], "structure": {"cell": {"a": 5.215, "c": 15.725}, "sites": [["Tl", "2a", 0, 0, 0], ["Ba", "2a", 0, 0, 0.2891], ["Pa", "2a", 0, 0, 0.6451], ["S", "2a", 0, 0, 0.4835], ["S", "2a", 0, 0, 0.8112], ["S", "4b", 0, 0.5, 0.1559]], "relaxed_in": "r²SCAN+rVV10", "starting_structure": "a calculated one from the Alexandria database"}, "values": {"sites": {"Tl": {"Vzz_1e21_V_per_m2": -15.3, "asymmetry": 0.0}, "Ba": {"Vzz_1e21_V_per_m2": -7.02, "asymmetry": 0.0, "isotope": "137Ba", "quadrupole_coupling_size_MHz": 40.1, "highest_NQR_line_MHz": 20.0}, "Pa": {"Vzz_1e21_V_per_m2": -12.6, "asymmetry": 0.0, "Vzz_axis": "along c (towards a neighbouring S)"}, "S1": {"Vzz_1e21_V_per_m2": -3.78, "asymmetry": 0.0, "isotope": "33S", "quadrupole_coupling_size_MHz": 6.34, "highest_NQR_line_MHz": 3.17}, "S2": {"Vzz_1e21_V_per_m2": -0.96, "asymmetry": 0.0, "isotope": "33S", "quadrupole_coupling_size_MHz": 1.61, "highest_NQR_line_MHz": 0.804}, "S3": {"Vzz_1e21_V_per_m2": 2.74, "asymmetry": 0.33, "isotope": "33S", "quadrupole_coupling_size_MHz": 4.59, "highest_NQR_line_MHz": 2.34}}}, "ground_state": {"method": "r²SCAN+rVV10", "program": "dft", "energy_above_hull_meV_per_atom": 47, "magnetic_order": "none"}, "run_times": {"this_property": ["r²SCAN+rVV10 single point with electric field gradients (7 atoms, 200 k-points, 800 eV cutoff): 5.1 min on 4 vCPUs (Intel Xeon)."]}}